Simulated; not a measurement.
{"formula": "Ca4Ag3Sn", "space_group": "R-3m", "property": "surface energy and work function", "of": {"face": "(0 0 0 1)", "termination": "half a plane of Ag, with Ca at 1.06 Å, Ag at 2.12 Å, Ca at 3.21 Å and Sn at 4.34 Å beneath it as cut"}, "method": {"name": "r²SCAN on a slab", "program": "dft", "known_error": "In our r²SCAN tests, work functions were 0.2 eV too low on average and up to 0.7 (37 faces of 16 crystals), and five elements' mean surface energies within 21% of measurement; compounds' are untested."}, "notes": ["The surface stress is rough: in our test on one face of a metal, it went from 0.8 to 1.9 N/m with the mesh and the thickness.", "The cut leaves half of one plane on each side, and a face that ends in a whole plane can have very different values.", "The cut breaks 25.3 Ca–Ag (3.18 to 3.21 Å), 12.6 Ag–Ag (3.69 Å) and 12.6 Ca–Ca (3.69 Å) bonds per nm², for the two new faces together.", "The slab is bare and stoichiometric. A learned potential (PET-OMat) chose its cut and starting positions, from which r²SCAN relaxed it. A reconstruction may have been missed, and no other thickness was tried.", "The values leave out spin–orbit coupling."], "structure": {"cell": {"a": 5.236, "c": 26.068}, "sites": [["Ca", "6c", 0, 0, 0.1232], ["Ca", "6c", 0, 0, 0.374], ["Ag", "3a", 0, 0, 0], ["Ag", "6c", 0, 0, 0.2521], ["Sn", "3b", 0, 0, 0.5]], "relaxed_in": "r²SCAN", "starting_structure": "a calculated one from the Alexandria database", "slab": {"atoms": 32, "thickness_A": 17.4, "surface_cell": {"a": 5.24, "b": 9.07, "gamma": 90.0}}}, "values": {"surface_energy_J_per_m2": 0.73, "work_function_eV": 2.79, "tensile_surface_stress_averaged_over_directions_N_per_m": 0.9, "outer_atoms_move_out_from_slab_middle_A": {"Ag": -0.44}}, "ground_state": {"method": "r²SCAN", "program": "dft", "energy_above_hull_meV_per_atom": 35, "magnetic_order": "none"}, "notes_on_the_results": {"notes": ["Another cut of this face gives 0.65 J/m², as the mean of its two sides.", "Another cut of this face gives 0.75 J/m², as the mean of its two sides."]}, "run_times": {"this_property": ["The learned potential PET-OMat, first guess at the structure, which DFT may not use (8 atoms): 7 s on 4 vCPUs (AMD EPYC).", "The learned potential PET-OMat, screening and relaxations of candidate slabs, 3 runs (at most 112 atoms): from 30 s (1 face) to 3.5 min (15 faces) on 16 vCPUs (AMD EPYC), summing to 4.8 min.", "r²SCAN relaxation in a fixed cell, 6 runs (cell with vacuum): from 25 s (16 atoms, 49 k-points, 4 steps) to 3.5 min (48 atoms, 16 k-points, 8 steps) on 16 vCPUs (Intel Xeon), summing to 7.5 min.", "r²SCAN single point, 10 runs: from 18 s (16 atoms, 121 k-points, cell with vacuum) to 3.6 min (48 atoms, 36 k-points, cell with vacuum) on 16 vCPUs (Intel Xeon), summing to 12 min.", "r²SCAN single point (8 atoms, 900 k-points): 1.8 min on 4 vCPUs (Intel Xeon).", "Together these used 6.7 vCPU-hours.", "These runs were for 6 cuts of its faces together."]}}